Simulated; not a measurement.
{"formula": "ScCl3", "space_group": "R-3", "property": "the cohesive energy", "method": {"name": "diffusion Monte Carlo on cohesion, starting from the crystal as relaxed in r²SCAN+rVV10", "program": "QMCPACK 4.4.0; Quantum ESPRESSO 7.5", "as_run": ["QMCPACK calculated the energy by diffusion Monte Carlo, with the nodes of LDA's orbitals, for the structure that r²SCAN+rVV10 relaxed, and moved no atom."], "by_quantity": ["cohesive energy: diffusion Monte Carlo"], "in_general": "Fixed-node diffusion Monte Carlo on LDA's orbitals with ccECP pseudopotentials, extrapolated from two supercells and two time steps, without vibrations or spin–orbit coupling. In our tests this set-up missed twelve simple crystals' measurements without zero-point energy (Goldzak et al., 2022) by 0.05 eV per atom on average and 0.12 at most. r²SCAN's average was 0.06. This set-up missed some compounds of Ti or later groups' metals by up to 0.8. Quantum ESPRESSO gives the crystal's orbitals and size corrections, and QMCPACK its energy. The free atoms are QMCPACK's on PySCF's orbitals, or PySCF's alone for H, Li, Be, Na and Mg. Our own scripts extrapolate the energies.", "caveats": ["Spin–orbit coupling, which is left out, lowers the free atoms by about 0.03 eV per atom, by measured or calculated levels, so the cohesive energy of ScCl₃ is too high by up to about that much, here and in a functional alike.", "The error is that of the walks' statistics and of the extrapolation from two supercells to an endless crystal, with an allowance for the fixed nodes and the pseudopotentials. That allowance, 0.06 eV per atom, mostly cancels between two forms of one formula. But a run scatters by about 0.02, or about its statistical error where that is larger, and such scatter doesn't cancel."]}, "notes": ["QMCPACK calculated the energy by diffusion Monte Carlo, with the nodes of LDA's orbitals, for the structure that r²SCAN+rVV10 relaxed, and moved no atom.", "The error is that of the walks' statistics and of the extrapolation from two supercells to an endless crystal, with an allowance for the fixed nodes and the pseudopotentials. That allowance, 0.06 eV per atom, mostly cancels between two forms of one formula. But a run scatters by about 0.02, or about its statistical error where that is larger, and such scatter doesn't cancel. The statistical error is a chosen aim, which longer walks would lower."], "caution": "Some of these results are doubtful; see the notes after them.", "values": {"cohesive_energy_by_diffusion_Monte_Carlo_in_eV_per_atom": 4.37, "correction_by_diffusion_Monte_Carlo_to_the_cohesive_energy_in_eV_per_atom": -0.18}, "structure": {"cell": {"a": 6.346, "c": 17.579}, "sites": [["Sc", "6c", 0, 0, 0.1665], ["Cl", "18f", -0.0005, 0.3555, 0.5803]], "relaxed_in": "r²SCAN+rVV10", "starting_structure": "a measured one from the Crystallography Open Database"}, "notes_on_the_results": {"notes": ["Cohesive energy by diffusion Monte Carlo: 4.37 ± 0.08 eV per atom, from free atoms with the same pseudopotentials, without zero-point motion.", "r²SCAN+rVV10 itself gives 4.55 eV per atom, so the correction by diffusion Monte Carlo is −0.18 ± 0.08.", "The walks were in supercells of 8 and 32 atoms at a time step of 0.025 Ha⁻¹, and in the smaller at 0.05 too. Their cohesive energies were first corrected in LDA, by −0.068 and +0.001 eV per atom for their k-points, and by −0.720 and −0.180 for their size, after Kwee, Zhang and Krakauer (2008). The extrapolation to an endless crystal then changes the larger's by +0.038, and that to no time step by −0.017. The walks' statistics alone give an error of 0.030. Spin–orbit coupling, which is left out, lowers the free atoms by about 0.03 eV per atom, by measured or calculated levels, so the cohesive energy of ScCl₃ is too high by up to about that much, here and in a functional alike. In our tests, repeated runs of single compounds of Sc, Y and La differed by up to about 0.2 eV per atom, so the cohesive energy of ScCl₃ may be less sure than its error suggests."], "on_the_method": {"caveats": ["In our tests, repeated runs of single compounds of Sc, Y and La differed by up to about 0.2 eV per atom, so the cohesive energy of ScCl₃ may be less sure than its error suggests."], "uncertainty_of_the_calculation": {"cohesive energy": "0.08 eV per atom"}}}, "run_times": {"this_calculation": ["Quantum ESPRESSO, LDA ground states without and with the KZK finite-size correction (8 atoms, 4×4×4 k-mesh, 400 Ry cutoff): 3.2 min on 16 vCPUs (AMD EPYC)."]}}